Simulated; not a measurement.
{"formula": "CaBi2IrO8", "space_group": "Cmmm", "property": "electric field gradients and quadrupole couplings", "method": {"name": "r²SCAN", "program": "dft", "known_error": "These runs use the DFT code's usual PAW data, as the ground state did."}, "notes": ["Spin–orbit coupling is left out, which can move the gradients at and beside Bi and Ir. In our tests it moved some heavy elements' by next to nothing, and Bi's in Bi₂Se₃ by over half.", "The gradients are those of the magnetic state, whose order, uneven filling of the orbitals or slight distortion can give a site a gradient or an asymmetry that the structure's symmetry forbids. Where it makes a site's atoms differ, the largest is given. An NQR line leaves out the hyperfine field of that order, which would split it.", "The gradient at Ir depends on how its open d shell is filled, which spin–orbit coupling, left out here, can change. In our tests on four salts of Fe with nearly degenerate d orbitals, the splittings were mostly 1.6 to 3 times too large.", "The remaining notes are on the crystal's structure and ground state.", "Without a U, r²SCAN can turn an insulating oxide or halide with moments into a metal.", "The magnetic orders were compared without spin–orbit coupling, which is strong on Ir, and can change which is lowest.", "r²SCAN can give a metal moments that are too large, or that the real one lacks, and can choose the wrong order."], "caution": "Some of these results are doubtful; see the notes after them.", "values": {"sites": {"Ca": {"Vzz_1e21_V_per_m2": 4.92, "asymmetry": 0.58, "isotope": "43Ca", "quadrupole_coupling_size_MHz": 4.86, "highest_NQR_line_MHz": 1.0}, "Bi": {"Vzz_1e21_V_per_m2": 18.9, "asymmetry": 0.25, "Vzz_axis": "along b", "isotope": "209Bi", "quadrupole_coupling_size_MHz": 193, "highest_NQR_line_MHz": 32.0}, "Ir": {"Vzz_1e21_V_per_m2": -14.9, "asymmetry": 0.05, "isotope": "191Ir", "quadrupole_coupling_size_MHz": 293, "highest_NQR_line_MHz": 147}, "O1": {"Vzz_1e21_V_per_m2": 12.8, "asymmetry": 0.31, "isotope": "17O", "quadrupole_coupling_size_MHz": 7.94, "highest_NQR_line_MHz": 2.34}, "O2": {"Vzz_1e21_V_per_m2": -11.8, "asymmetry": 0.22, "isotope": "17O", "quadrupole_coupling_size_MHz": 7.31, "highest_NQR_line_MHz": 2.17}, "O3": {"Vzz_1e21_V_per_m2": 11.4, "asymmetry": 0.52, "isotope": "17O", "quadrupole_coupling_size_MHz": 7.06, "highest_NQR_line_MHz": 2.02}}}, "structure": {"cell": {"a": 6.872, "b": 7.02, "c": 6.799}, "sites": [["Ca", "2a", 0, 0, 0], ["Bi", "4l", 0, 0.5, 0.2518], ["Ir", "2d", 0, 0, 0.5], ["O", "4i", 0, 0.3179, 0], ["O", "4j", 0, 0.2759, 0.5], ["O", "8o", 0.1878, 0, 0.2841]], "relaxed_in": "r²SCAN", "starting_structure": "a calculated one from the Alexandria database"}, "ground_state": {"method": "r²SCAN", "program": "dft", "energy_above_hull_meV_per_atom": 82, "magnetic_order": "antiferromagnetic"}, "notes_on_the_results": {"notes": ["The gradients are for atoms at rest. Vzz is the tensor's principal value of largest size. A coupling is the size of eQVzz/h, for the isotope's tabulated quadrupole moment Q (Stone, IAEA, INDC(NDS)-0833, 2021, and for Bi arXiv:2503.19488). A site's number counts its element's sites in the structure's order.", "By Löwdin's projections in the DFT code, Bi's p orbital along the axis of Vzz holds 0.52 electrons, and the two across it 0.55 each on average. These counts move charge from anions to cations, so they compare only between sites with like neighbours, and to about 0.03 electron. In our tests an imbalance of under 0.2 electron followed the gradient poorly.", "The gradient at Ir is less sure than the known error says.", "At Ca, Ir, O1, O2 and O3, a coarser mesh of k-points may change the gradient by up to a quarter, or by 0.04 × 10²¹ V/m² where it is small.", "The remaining notes are on the crystal's structure and ground state.", "The crystal's relaxation began in space group P2/m with 12 atoms in the primitive cell, and ended within 0.03 Å of the higher symmetry of space group Cmmm.", "We don't give the band gap with spin–orbit coupling, which is in doubt."]}, "run_times": {"this_property": ["r²SCAN single point with electric field gradients (24 atoms, 588 k-points, spin-polarised): 3.3 min on 16 vCPUs (Intel Xeon).", "r²SCAN single point with electric field gradients on a coarser k-mesh as a check (24 atoms, 250 k-points, spin-polarised): 48 s on 16 vCPUs (Intel Xeon).", "r²SCAN single point (24 atoms, 250 k-points, spin-polarised): 1.7 min on 16 vCPUs (AMD EPYC).", "Together these used 94 vCPU-minutes."]}}